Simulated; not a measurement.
{"fragment": "CH3CH2CH2C", "formula": "C4H7", "face": "Ru(10-15)", "about": "Part of a network of reactions for the thermal atomic layer deposition of Ru on itself. The slab was cut from the crystal at rev-vdW-DF2's lattice (a = 2.711, c = 4.276 Å), and is 7.2 Å thick, with its lowest 50% of atoms held. It has narrow (0001) terraces, between steps of both close-packed sorts. In rev-vdW-DF2's tests of this slab with Cl, CO and an adatom, a finer k-mesh than the energies' moved an energy of adsorption by up to 0.01 eV (0.6%), a wider cell (where the site was the same) by 0.01 eV (0.6%), and more held layers by 0.13 eV (7.0%), where the percentages are of those energies' mean size.", "method": "Plane-wave PAW DFT. rev-vdW-DF2 made the structures and vibrations, from starts that learned potentials proposed, and r²SCAN+rVV10, optB88-vdW and RPBE are single points on those structures. optB88-vdW is close kin to rev-vdW-DF2, so their agreement shows little, and RPBE has no dispersion, so it binds large fragments too weakly. A star marks what is adsorbed. Each fragment is alone in its cell on a clean face, where a film that grows is crowded and rough. Energies are electronic, with no zero-point energy unless they say so. The slab is Ru80, with its lowest 40 atoms held, in a cell of 1.35 nm² by 25 Å, with a dipole correction. Its k-mesh is 2×2 shifted for structures and 3×3 for energies, which are extrapolated from a Gaussian smearing of 0.2 eV. Each energy had a search for lower electronic states. rev-vdW-DF2's also tested for a magnet, and the other methods have spin only where it found one. Free molecules and solids were relaxed in rev-vdW-DF2 too, in cells and meshes of their own, and each method has one cutoff for them and the slab. Atoms count as bonded within 1.22 times the sum of their covalent radii plus 0.1 Å, and hollows of different stacking aren't told apart. Wavenumbers are with the slab held still, so by the reduced mass the stretch of a bond to one of its atoms is too low, by up to about half where that atom is much the lighter.", "search": "The learned potential PET-MAD relaxed 112 starts, which were made by docking it at random sites. It then tried 64 changes to the lowest. Another learned potential relaxed 144 more starts. DFT relaxed 5 of the proposed structures.", "known_errors": ["Against 9 binding energies of H, O and small molecules on Ru, Rh and Ir, derived from measurements, the mean absolute error was 0.33 eV (29% of the mean size) in rev-vdW-DF2, 0.49 (43%) in r²SCAN+rVV10, 0.33 (29%) in optB88-vdW and 0.29 (25%) in RPBE. In rev-vdW-DF2, all of them were too strong. RPBE's error is mostly that of NH₃ and two alkanes, which it binds too weakly or not at all. In rev-vdW-DF2, 7 differences between them of over 0.2 eV (0.61 on average) were 25% off, and 100% had the right sign. So rev-vdW-DF2 missed our pass mark (0.2 eV and 25%, with differences under 50% off and 85% right in sign). Trends between faces are barely tested. No measured case had a halogen, a precursor or a large ligand, or was on Mo or a compound.", "A random 75 early fragments were searched again, about three times as hard and from another seed. In rev-vdW-DF2 that found a state over 0.1 eV lower (3% of a mean formation energy) in 6 of them, by at most 0.8 eV. The larger ones among them had had about 50 to 65 starts on PET-MAD, where later ones have 112."], "formation_energy_eV": {"reaction": "4 CH4(g) → CH3CH2CH2C* + 4.5 H2(g)", "rev-vdW-DF2": 1.87, "r²SCAN+rVV10": 2.01, "optB88-vdW": 1.97, "RPBE": 3.45, "range": "1.58 eV, 68% of their mean size (0.14 eV without RPBE)", "signs": "agree"}, "in_rev-vdW-DF2": {"bonded": "C to 4 Ru; H to 1 Ru", "bonds_to_the_slab_Å": {"C1–Ru(s)": [2.13, 2.15, 2.17, 2.18], "H10–Ru(s)": [2.02]}, "own_bonds_Å": {"C1–C2": 1.53, "C2–C5": 1.53, "C5–C8": 1.52, "C8–H10": 1.14}, "bader_charge_e": -0.52, "bader_charges_e": {"C1": -0.58, "C2": 0.03, "C5": 0.05, "C8": -0.01}, "work_function_eV": {"clean": 4.87, "with_it": 4.42}, "d_band_centre_of_the_bonded_atoms_when_clean_eV": -1.42, "largest_move_of_a_slab_atom_Å": 0.05, "wavenumbers_cm-1": "57 76 104 119 219 312 341 360 434 537 725 825 845 949 1006 1029 1057 1175 1196 1272 1286 1321 1376 1389 1419 1454 2462 2775 2854 2910 2952 2964 3008", "poses_and_their_eV_above_it_on_the_structures_mesh": [["C to 4 Ru; H to 1 Ru", 0.0], ["C to 4 Ru; H to 1 Ru", 0.04], ["C to 3 Ru", 0.23]], "structure_Å": "C1 0.00 0.00 0.16; C2 -0.64 -0.01 1.55; H3 -0.26 0.87 2.12; H4 -1.73 0.17 1.45; C5 -0.40 -1.28 2.36; H6 -0.88 -1.16 3.34; H7 -0.89 -2.13 1.86; C8 1.08 -1.59 2.56; H9 1.67 -0.71 2.84; H10 1.55 -2.08 1.64; H11 1.24 -2.37 3.32; Ru(s) -0.45 -1.40 -1.45; Ru(s) -0.73 1.28 -1.46; Ru(s) 1.78 -1.14 -0.13; Ru(s) 1.48 1.53 -0.14"}, "run_times": ["a search for a fragment's poses with the learned potential PET-MAD (91 atoms): 454 s on 16 vCPUs (AMD EPYC).", "relaxations with a learned potential, and not DFT (91 atoms): 44 s on one shared H100.", "rev-vdW-DF2 relaxation of a slab, 6 runs (80 to 91 atoms): 45 to 1,063 s each on 16 vCPUs (AMD EPYC, Intel Xeon).", "rev-vdW-DF2 single point on a slab, with a search for lower electronic states, 3 runs (80 to 91 atoms): 31 to 1,612 s each on 16 vCPUs (AMD EPYC, Intel Xeon).", "r²SCAN+rVV10 single point on a slab, with a search for lower electronic states, 2 runs (80 to 91 atoms): 170 to 271 s each on 16 vCPUs (AMD EPYC).", "optB88-vdW single point on a slab, with a search for lower electronic states, 2 runs (80 to 91 atoms): 45 to 84 s each on 16 vCPUs (AMD EPYC).", "RPBE single point on a slab, with a search for lower electronic states, 2 runs (80 to 91 atoms): 39 to 63 s each on 16 vCPUs (AMD EPYC).", "rev-vdW-DF2 force constants of an adsorbate by finite differences in the DFT code, 2 runs (91 atoms): 942 to 1,374 s each on 16 vCPUs (AMD EPYC)."]}